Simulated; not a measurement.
{"formula": "U4Al7Si5", "space_group": "I4/mmm", "property": "surface energy and work function", "of": {"face": "(1 1 2)", "termination": "U4Al7Si5, with U4Al7Si5 at 2.50 Å beneath it as cut"}, "method": {"name": "r²SCAN on a slab", "program": "dft", "known_error": "In our r²SCAN tests on four faces of Fe and Ni, work functions were 0.25 to 1.0 eV too low, and Fe's mean surface energy matched measurement; other magnets' are untested."}, "notes": ["The slab was started in the crystal's magnetic order, and no other was tried at the face.", "Its f electrons can settle in other orbitals than the crystal's, which isn't checked directly. In our tests that moved a metal's surface energy by about 0.1 J/m², and made an oxide's far too high.", "The surface stress is rough: in our test on one face of a metal, it went from 0.8 to 1.9 N/m with the mesh and the thickness.", "The moments are sizes, for each element's outermost atoms, however deep those lie. Each is within a sphere whose radius is about 0.4 of its atom's shortest bond, so a change in that bond at the face changes the value by that alone.", "The slab is bare and stoichiometric. A learned potential (PET-OMat) chose its cut and starting positions, from which r²SCAN relaxed it. A reconstruction may have been missed, and no other thickness was tried.", "The values leave out spin–orbit coupling.", "The remaining notes are on the crystal's structure and ground state.", "A partly filled 5f shell has several states in r²SCAN, and a calculation can end in one that is up to 0.1 eV per atom above the lowest, with another gap and another ranking of the magnetic orders. In our tests, r²SCAN's volumes for metals with moments on uranium ran from 4% too small to 7% too large.", "DFT can miss strong correlation in the 5f bands of uranium, so the real states at the Fermi level may be quite different.", "r²SCAN can give a metal moments that are too large, or that the real one lacks, and can choose the wrong order."], "caution": "Some of these results are doubtful; see the notes after them.", "structure": {"cell": {"a": 8.375, "c": 16.698}, "sites": [["U", "16m", 0.2442, 0.2442, 0.1169], ["Al", "4e", 0, 0, 0.3751], ["Al", "8g", 0, 0.5, 0.1267], ["Al", "16n", 0, 0.2465, 0.2533], ["Si", "4e", 0, 0, 0.144], ["Si", "8i", 0.2848, 0, 0], ["Si", "8j", 0.2359, 0.5, 0]], "relaxed_in": "r²SCAN", "starting_structure": "a measured one from the Crystallography Open Database", "slab": {"atoms": 96, "thickness_A": 14.5, "surface_cell": {"a": 10.24, "b": 11.84, "gamma": 90.0}}}, "values": {"surface_energy_J_per_m2": 1.4, "work_function_eV": 3.83, "tensile_surface_stress_averaged_over_directions_N_per_m": 0.1, "outer_atoms_move_out_from_slab_middle_A": {"U": -0.04, "Al": {"least": -0.06, "greatest": 0.04}, "Si": -0.21}, "moment_within_spheres_of_topmost_atoms_μB": {"U": 2.34}, "their_moment_within_spheres_in_the_crystal_μB": {"U": 1.94}}, "ground_state": {"method": "r²SCAN", "program": "dft", "energy_above_hull_meV_per_atom": 3, "magnetic_order": "antiferromagnetic"}, "notes_on_the_results": {"notes": ["Those differ slightly, which adds to the error of any difference between the runs, and can by itself fail a check.", "Relaxing forms new Si–Si bonds of 2.39 Å in place of severed ones.", "The cut breaks 11.5 U–Al (2.97 to 3.06 Å), 9.9 Al–Si (2.76 to 2.90 Å), 8.2 U–Si (2.85 to 2.93 Å), 6.6 Al–Al (2.90 to 2.92 Å) and 3.3 Si–Si (2.67 Å) bonds per nm², for the two new faces together.", "Another cut of this face gives 1.32 J/m².", "The remaining notes are on the crystal's structure and ground state.", "The ground state's moments on uranium are the spins alone, without the orbital moments that spin–orbit coupling brings. The real moments on uranium, and their order, may be quite different, and in many such metals they vanish."]}, "run_times": {"this_property": ["The learned potential PET-OMat, first guess at the structure, which DFT may not use (32 atoms): 12 s on 4 vCPUs (AMD EPYC).", "The learned potential PET-OMat, screening and relaxations of candidate slabs, 4 runs: from 93 s (at most 96 atoms, 1 face) to 4.3 min (at most 96 atoms, 7 faces) on 16 vCPUs, summing to 10 min.", "r²SCAN relaxation in a fixed cell, 5 runs (spin-polarised, cell with vacuum): from 5.5 min (64 atoms, 25 k-points, 10 steps) to 26 min (64 atoms, 20 k-points, 11 steps) on 16 vCPUs (AMD EPYC), summing to 73 min.", "r²SCAN single point, 7 runs (spin-polarised): from 4.3 min (32 atoms, 392 k-points) to 17 min (96 atoms, 30 k-points, cell with vacuum) on 16 vCPUs (AMD EPYC), summing to 59 min.", "r²SCAN single point, with its SCF unconverged (64 atoms, 42 k-points, spin-polarised, cell with vacuum): 2.0 h on 16 vCPUs (AMD EPYC).", "r²SCAN single point (64 atoms, 42 k-points, spin-polarised, cell with vacuum): 4.1 h on 32 vCPUs (Intel Xeon).", "Together these used 201 vCPU-hours.", "These runs were for 5 cuts of its faces together."]}}